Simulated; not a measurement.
{"formula": "NdIrIn2", "space_group": "Cmcm", "property": "plasma frequency and Fermi velocity", "method": {"name": "r²SCAN", "program": "Our DFT code and BoltzTraP2 26.3.1", "known_error": "In our tests on 28 metals, its plasma frequencies missed the measured ones by 13% in the median and were mostly too high, most of all in the magnets Fe and FeSn, at 1.7 and 2.6 times the measured."}, "notes": ["BoltzTraP2 interpolated the bands from 228 irreducible k-points. The sums over the Fermi surface are at 300 K, without spin–orbit coupling. The plasma frequency is Drude's, unscreened. All electrons are taken to have one mean free path λ, which isn't calculated. Correlations that make electrons heavier are left out.", "The remaining notes are on the crystal's structure and ground state.", "Nd is calculated as trivalent, with its 4f electrons held in the core, so their moment and levels are left out. Its PAW file is pslibrary's, regenerated with an added f projector that was set by agreement with VASP.", "The ground state's values with spin–orbit coupling are our DFT code's without it, plus the changes that VASP finds in r²SCAN, since our DFT code can't add it with our PAW files that hold 4f electrons in the core."], "values": {"plasma_frequency_eV": 3.89, "rms_fermi_velocity_1e5_m_per_s": 4.65, "resistivity_times_mean_free_path_1e-16_ohm_m2": 16.1, "lowest_plasma_frequency_eV": 3.48, "highest_plasma_frequency_eV": 4.21, "resistivity_times_mean_free_path_along_best_axis_1e-16_ohm_m2": 13.5, "resistivity_times_mean_free_path_along_worst_axis_1e-16_ohm_m2": 19.0}, "structure": {"cell": {"a": 4.402, "b": 10.41, "c": 7.951}, "sites": [["Nd", "4c", 0, 0.0694, 0.25], ["Ir", "4c", 0, 0.7817, 0.25], ["In", "8f", 0, 0.3539, 0.0517]], "relaxed_in": "r²SCAN", "starting_structure": "a calculated one from the Materials Project"}, "ground_state": {"method": "r²SCAN", "program": "our DFT code", "energy_above_hull_meV_per_atom": 0, "magnetic_order_without_4f_moments": "none"}, "notes_on_the_results": {"notes": ["The plasma frequency is 4.21 eV along c, 3.94 along a and 3.48 along b, with a root mean square of 3.89. On their own k-mesh, these sums have 0.61 states per eV and atom at the Fermi level.", "The resistivity times λ is 13.5 × 10⁻¹⁶ Ω m² along c, 16.7 along a and 19.0 along b, with a harmonic mean of 16.1."]}, "run_times": {"this_property": ["Our DFT code, r²SCAN single point with band energies (8 atoms, 240 k-points, bands at 90 k-points): 21 s on 4 vCPUs (AMD EPYC).", "Our DFT code, r²SCAN single point with band energies, 2 runs (8 atoms, 240 k-points): 12 s (bands at 320 k-points) and 17 s (bands at 228 k-points) on 16 vCPUs (AMD EPYC).", "BoltzTraP2, band interpolation and Boltzmann transport, 2 runs (8 atoms, 5 bands): 5 s (90 irreducible k-points) and 6 s (228 irreducible k-points) on 4 vCPUs (AMD EPYC).", "Together these used 9.9 vCPU-minutes."]}}